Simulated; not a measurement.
{"formula": "Sr4P2Se", "space_group": "Fd-3m", "property": "vacancy", "of": {"defect": "Se vacancy", "charge": 0}, "method": {"name": "r²SCAN+rVV10 supercell, relaxed in a fixed cell", "program": "dft", "known_error": "In 25 pure metals the vacancy's energy was 0.3 eV from the measured one on average and up to 1.1 eV off, and five vacancies other than O's in compounds with a gap were 0.2 to 1.1 eV too low; no alloy or metallic compound was checked, and of magnetic compounds only two oxides, whose O vacancies were 0.3 and 0.9 eV too high."}, "notes": ["It is in a supercell of 70 atoms that repeats every 12.7 Å.", "In the compound the chemical potential of Se is at most its element's, and wherever it is lower, the vacancy costs less by as much.", "Only the neutral defect was calculated, though in a crystal with a gap a charged one may cost less.", "The remaining notes are on the crystal's structure and ground state.", "The gap in r²SCAN+rVV10 is typically 20 to 30% too narrow, by our tests."], "values": {"formation_energy_with_its_atom_put_in_its_element_eV": 4.44, "the_same_with_no_atom_moved_eV": 4.45, "element_as": "trigonal Se (space group P3_121)", "change_of_net_moment_muB": 0.0}, "structure": {"origin_choice": 2, "cell": {"a": 12.725}, "sites": [["Sr", "32e", 0.2363, 0.2363, 0.2363], ["P", "16c", 0, 0, 0], ["Se", "8b", 0.375, 0.375, 0.375]], "relaxed_in": "r²SCAN+rVV10", "starting_structure": "a calculated one from the Alexandria database"}, "ground_state": {"method": "r²SCAN+rVV10", "program": "dft", "energy_above_hull_meV_per_atom": 95, "magnetic_order": "none"}, "notes_on_the_results": {"notes": ["Relaxing moves the nearest atoms: 4 Sr by 0.01 Å inwards.", "The crystal's gap in r²SCAN+rVV10 is 1.39 eV, and the vacancy leaves 2.0 electrons in it, about 1.0 eV above the valence band.", "A learned potential (PET-OMat) gave DFT its first guess, and found no other low minimum by pushing the atoms around this vacancy."]}, "run_times": {"this_property": ["The learned potential PET-OMat, relaxations of a supercell with a vacancy (69 atoms, 1 defect position): 31 s on 16 vCPUs (Intel Xeon).", "r²SCAN+rVV10 relaxation in a fixed cell, 2 runs (3 k-points, 4 steps): 30 s (69 atoms) and 49 s (70 atoms) on 16 vCPUs (AMD EPYC).", "r²SCAN+rVV10 single point, 4 runs (69 atoms): from 21 s (3 k-points) to 69 s (3×3×3 k-mesh) on 16 vCPUs (AMD EPYC), summing to 2.9 min.", "r²SCAN+rVV10 single point, 2 runs (14 atoms): 6 s (15 k-points) and 14 s (135 k-points) on 4 vCPUs (AMD EPYC).", "Together these used 77 vCPU-minutes.", "Its runs, timed or not, include those on the perfect crystal, but not any shared ones behind its element's energy."]}}